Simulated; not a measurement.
{"fragment": "CH3CHCHC", "formula": "C4H5", "face": "TiN(100)", "about": "Part of a network of reactions for the thermal atomic layer deposition of TiN on itself. The slab was cut from the crystal at rev-vdW-DF2's lattice (a = 4.230 Å), and is 6.4 Å thick, with its lowest 50% of atoms held and N and Ti outermost. In rev-vdW-DF2 it had the lowest surface energy of 6 endings with the film's own formula, of 6 low-index faces that aren't polar, each in its smallest cell. In rev-vdW-DF2's tests of this slab with Cl, CO and an adatom, a finer k-mesh than the energies' moved an energy of adsorption by up to 0.03 eV (1.4%), a wider cell (where the site was the same) by 0.010 eV (0.5%), and more held layers by 0.12 eV (6.2%), where the percentages are of those energies' mean size. Its low work function can bring the program's warning of density in the vacuum, but 7.5 Å more vacuum moved the energies of NH₃, NH₂ and Br by under 0.001 eV (0.1% of their binding). Vibrations are taken on a rigid slab, so by the reduced mass the stretch of a bond to one of its N, other than H's, can be a quarter or more too low.", "method": "Plane-wave PAW DFT. rev-vdW-DF2 made the structures and vibrations, from starts that learned potentials proposed, and r²SCAN+rVV10, optB88-vdW and RPBE are single points on those structures. optB88-vdW is close kin to rev-vdW-DF2, so their agreement shows little, and RPBE has no dispersion, so it binds large fragments too weakly. A star marks what is adsorbed. Each fragment is alone in its cell on a clean face, where a film that grows is crowded and rough. Energies are electronic, with no zero-point energy unless they say so. The slab is Ti48N48, with its lowest 48 atoms held, in a cell of 1.07 nm² by 25 Å, with a dipole correction. Its k-mesh is 2×2 shifted for structures and 3×3 for energies, which are extrapolated from a Gaussian smearing of 0.2 eV. Each energy had a search for lower electronic states. rev-vdW-DF2's also tested for a magnet, and the other methods have spin only where it found one. Free molecules and solids were relaxed in rev-vdW-DF2 too, in cells and meshes of their own, and each method has one cutoff for them and the slab. Atoms count as bonded within 1.22 times the sum of their covalent radii plus 0.1 Å, and hollows of different stacking aren't told apart. Wavenumbers are with the slab held still, so by the reduced mass the stretch of a bond to one of its atoms is too low, by up to about half where that atom is much the lighter.", "search": "The learned potential PET-MAD relaxed 112 starts, which were made by docking it at random sites. It then tried 64 changes to the lowest. Another learned potential relaxed 144 more starts. DFT relaxed 5 of the proposed structures.", "known_errors": ["Against 9 binding energies of H, O and small molecules on Ru, Rh and Ir, derived from measurements, the mean absolute error was 0.33 eV (29% of the mean size) in rev-vdW-DF2, 0.49 (43%) in r²SCAN+rVV10, 0.33 (29%) in optB88-vdW and 0.29 (25%) in RPBE. In rev-vdW-DF2, all of them were too strong. RPBE's error is mostly that of NH₃ and two alkanes, which it binds too weakly or not at all. In rev-vdW-DF2, 7 differences between them of over 0.2 eV (0.61 on average) were 25% off, and 100% had the right sign. So rev-vdW-DF2 missed our pass mark (0.2 eV and 25%, with differences under 50% off and 85% right in sign). Trends between faces are barely tested. No measured case had a halogen, a precursor or a large ligand, or was on Mo or a compound.", "A random 75 early fragments were searched again, about three times as hard and from another seed. In rev-vdW-DF2 that found a state over 0.1 eV lower (3% of a mean formation energy) in 6 of them, by at most 0.8 eV. The larger ones among them had had about 50 to 65 starts on PET-MAD, where later ones have 112."], "first_starts_that_became_something_else_on_PET-MAD": {"cyclo[CCH(CH3)CH]*": 2}, "formation_energy_eV": {"reaction": "4 CH4(g) → CH3CHCHC* + 5.5 H2(g)", "rev-vdW-DF2": 4.96, "r²SCAN+rVV10": 5.32, "optB88-vdW": 4.88, "RPBE": 6.33, "range": "1.45 eV, 27% of their mean size (0.44 eV without RPBE)", "signs": "agree"}, "in_rev-vdW-DF2": {"bonded": "C to 1 N and 2 Ti; C to 1 Ti", "bonds_to_the_slab_Å": {"C1–N(s)": [1.42], "C1–Ti(s)": [2.11, 2.36], "C4–Ti(s)": [2.23]}, "own_bonds_Å": {"C1–C2": 1.38, "C2–H3": 1.1, "C2–C4": 1.48, "C4–H5": 1.11, "C4–C6": 1.52, "C6–H7": 1.11, "C6–H8": 1.1, "C6–H9": 1.11}, "bader_charge_e": -0.6, "bader_charges_e": {"C1": -0.16, "C2": -0.1, "H3": 0.01, "C4": -0.27, "H5": -0.02, "C6": 0.02, "H7": -0.04, "H8": -0.02, "H9": -0.02}, "work_function_eV": {"clean": 3.17, "with_it": 3.57}, "d_band_centre_of_the_bonded_atoms_when_clean_eV": 0.79, "largest_move_of_a_slab_atom_Å": 0.21, "wavenumbers_cm-1": "84 140 158 210 233 353 373 473 606 631 711 831 904 1001 1059 1087 1207 1252 1339 1428 1440 1442 2857 2871 2907 2970 2972", "poses_and_their_eV_above_it_on_the_structures_mesh": [["C to 1 N and 2 Ti; C to 1 Ti", 0.0], ["C to 1 N and 2 Ti; C to 1 Ti", 0.11], ["C to 1 N and 2 Ti; C to 1 Ti (×2)", 0.22], ["C to 1 N and 2 Ti", 0.23]], "structure_Å": "C1 0.00 0.00 1.22; C2 0.20 0.92 2.23; H3 0.74 0.60 3.14; C4 -0.42 2.27 2.17; H5 -1.49 2.18 2.45; C6 0.26 3.33 3.02; H7 1.26 3.57 2.62; H8 -0.33 4.26 3.04; H9 0.41 3.01 4.07; Ti(s) 1.76 0.89 -0.08; Ti(s) 0.06 -1.68 -0.05; N(s) -0.44 0.49 -0.03; Ti(s) -0.83 2.68 0.01"}, "run_times": ["a search for a fragment's poses with the learned potential PET-MAD (105 atoms): 520 s on 16 vCPUs (AMD EPYC).", "relaxations with a learned potential, and not DFT (105 atoms): 32 s on one shared H100.", "rev-vdW-DF2 relaxation of a slab, 6 runs (96 to 105 atoms): 72 to 421 s each on 16 vCPUs (AMD EPYC, Intel Xeon).", "rev-vdW-DF2 single point on a slab, with a search for lower electronic states, 3 runs (96 to 105 atoms): 53 to 789 s each on 16 vCPUs (AMD EPYC, Intel Xeon).", "r²SCAN+rVV10 single point on a slab, with a search for lower electronic states, 2 runs (96 to 105 atoms): 141 to 304 s each on 16 vCPUs (AMD EPYC, Intel Xeon).", "optB88-vdW single point on a slab, with a search for lower electronic states, 2 runs (96 to 105 atoms): 53 to 209 s each on 16 vCPUs (AMD EPYC, Intel Xeon).", "RPBE single point on a slab, with a search for lower electronic states, 2 runs (96 to 105 atoms): 125 to 161 s each on 16 vCPUs (Intel Xeon).", "rev-vdW-DF2 force constants of an adsorbate by finite differences in the DFT code, 2 runs (105 atoms): 681 to 1,084 s each on 16 vCPUs (Intel Xeon)."]}